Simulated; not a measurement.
{"formula": "CaPt2GaAl", "space_group": "I-4m2", "property": "electric field gradients and quadrupole couplings", "method": {"name": "r²SCAN", "program": "dft", "known_error": "These runs use's own PAW data, which differ from the ground state's."}, "notes": ["The gradients are for atoms at rest. Vzz is the tensor's principal value of largest size. A coupling is the size of eQVzz/h, for the isotope's tabulated quadrupole moment Q (Stone, IAEA, INDC(NDS)-0833, 2021).", "Spin–orbit coupling is left out, which can move the gradients at and beside Pt. In our tests it moved some heavy elements' by next to nothing, and Bi's in Bi₂Se₃ by over half.", "We haven't compared a gradient at Pt with measurement, so the known error doesn't cover it."], "caution": "Some of these results are doubtful; see the notes after them.", "structure": {"cell": {"a": 4.092, "c": 11.245}, "sites": [["Ca", "2a", 0, 0, 0], ["Pt", "4e", 0, 0, 0.3803], ["Ga", "2c", 0, 0.5, 0.25], ["Al", "2d", 0, 0.5, 0.75]], "relaxed_in": "r²SCAN", "starting_structure": "a calculated one from the Alexandria database"}, "values": {"sites": {"Ca": {"Vzz_1e21_V_per_m2": 2.97, "asymmetry": 0.0, "isotope": "43Ca", "quadrupole_coupling_size_MHz": 2.93, "highest_NQR_line_MHz": 0.628}, "Pt": {"Vzz_1e21_V_per_m2": -17.6, "asymmetry": 0.08, "Vzz_axis": "along c (towards a neighbouring Pt)"}, "Ga": {"Vzz_1e21_V_per_m2": null}, "Al": {"Vzz_1e21_V_per_m2": -0.53, "asymmetry": 0.0, "isotope": "27Al", "quadrupole_coupling_size_MHz": 1.89, "highest_NQR_line_MHz": 0.567}}}, "ground_state": {"method": "r²SCAN", "program": "dft", "energy_above_hull_meV_per_atom": 35, "magnetic_order": "none"}, "notes_on_the_results": {"notes": ["In 10²¹ V/m², Vzz comes out as +0.06 (asymmetry 0.00) at Ga. That isn't given as a value, since it changes much with the k-points.", "By Löwdin's projections in the DFT code, Pt's d orbitals hold 9.08 electrons, and dxy + dx²−y² − (dxz + dyz)/2 − dz² is +0.04, with z along the axis of Vzz. These counts move charge from anions to cations, so they compare only between sites with like neighbours, and to about 0.03 electron. A positive imbalance makes Vzz more positive, but uneven p orbitals, which aren't counted, often outweigh it.", "The gradient at Pt is what is left of large parts that cancel.", "At Ca and Al, a coarser mesh of k-points may change the gradient by up to a quarter, or by 0.04 × 10²¹ V/m² where it is small."]}, "run_times": {"this_property": ["r²SCAN single point with electric field gradients (5 atoms, 4,000 k-points): 1.8 min on 4 vCPUs (Intel Xeon).", "r²SCAN single point with electric field gradients on a coarser k-mesh as a check (5 atoms, 1,944 k-points): 28 s on 4 vCPUs (Intel Xeon).", "r²SCAN single point (5 atoms, 864 k-points): 19 s on 4 vCPUs (AMD EPYC).", "Together these used 10 vCPU-minutes."]}}